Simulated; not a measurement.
{"formula": "Ba2(C2O4)2·7H2O", "space_group": "C2/c", "property": "electric field gradients and quadrupole couplings", "method": {"name": "r²SCAN+rVV10", "program": "dft", "known_error": "In our tests on 74 crystals, 83 quadrupole couplings of various elements lay typically 10% from the measured ones, and within 25% four times in five, though small ones can be far off."}, "notes": ["The gradients are for atoms at rest. Vzz is the tensor's principal value of largest size. A coupling is the size of eQVzz/h, for the isotope's tabulated quadrupole moment Q (Stone, IAEA, INDC(NDS)-0833, 2021). A site's number counts its element's sites in the structure's order.", "Our tests had no ²H. Where water or a CH₃, NH₃ or NH₄ group turns, a measured coupling is an average, and can be far smaller.", "The remaining notes are on the crystal's structure and ground state.", "The gap in r²SCAN+rVV10 is typically 20 to 30% too narrow, by our tests."], "caution": "Some of these results are doubtful; see the notes after them.", "structure": {"cell": {"a": 13.329, "b": 7.482, "c": 14.893, "beta": 113.34}, "sites": [["Ba", "8f", 0.179, 0.0591, 0.2798], ["H", "8f", 0.0185, 0.3833, 0.3058], ["H", "8f", 0.024, 0.0943, 0.415], ["H", "8f", 0.0273, 0.1101, 0.9066], ["H", "8f", 0.0625, 0.3441, 0.6858], ["H", "8f", 0.121, 0.3625, 0.7981], ["H", "8f", 0.1409, 0.1746, 0.5802], ["H", "8f", 0.2387, 0.0769, 0.5715], ["C", "8f", 0.0877, 0.3219, 0.0471], ["C", "8f", 0.1299, 0.4256, 0.9783], ["O", "4e", 0, 0.3029, 0.25], ["O", "8f", -0.0024, 0.2416, 0.0066], ["O", "8f", 0.0282, -0.0019, 0.3709], ["O", "8f", 0.0713, 0.4198, 0.8878], ["O", "8f", 0.1303, 0.3121, 0.7411], ["O", "8f", 0.1467, 0.3227, 0.1363], ["O", "8f", 0.2113, 0.1219, 0.62], ["O", "8f", 0.2197, 0.5036, 0.0171]], "relaxed_in": "r²SCAN+rVV10", "starting_structure": "a calculated one from the Materials Project"}, "values": {"sites": {"Ba": {"Vzz_1e21_V_per_m2": -4.43, "asymmetry": 0.8, "isotope": "137Ba", "quadrupole_coupling_size_MHz": 25.3, "highest_NQR_line_MHz": 13.9}, "H1": {"Vzz_1e21_V_per_m2": 3.71, "asymmetry": 0.14, "isotope": "2H", "quadrupole_coupling_size_MHz": 0.256, "highest_NQR_line_MHz": 0.201}, "H2": {"Vzz_1e21_V_per_m2": 3.03, "asymmetry": 0.13, "isotope": "2H", "quadrupole_coupling_size_MHz": 0.209, "highest_NQR_line_MHz": 0.164}, "H3": {"Vzz_1e21_V_per_m2": 3.88, "asymmetry": 0.09, "isotope": "2H", "quadrupole_coupling_size_MHz": 0.268, "highest_NQR_line_MHz": 0.207}, "H4": {"Vzz_1e21_V_per_m2": 3.41, "asymmetry": 0.13, "isotope": "2H", "quadrupole_coupling_size_MHz": 0.235, "highest_NQR_line_MHz": 0.184}, "H5": {"Vzz_1e21_V_per_m2": 3.47, "asymmetry": 0.13, "isotope": "2H", "quadrupole_coupling_size_MHz": 0.24, "highest_NQR_line_MHz": 0.188}, "H6": {"Vzz_1e21_V_per_m2": 3.8, "asymmetry": 0.11, "isotope": "2H", "quadrupole_coupling_size_MHz": 0.263, "highest_NQR_line_MHz": 0.204}, "H7": {"Vzz_1e21_V_per_m2": 3.06, "asymmetry": 0.14, "isotope": "2H", "quadrupole_coupling_size_MHz": 0.211, "highest_NQR_line_MHz": 0.166}, "C1": {"Vzz_1e21_V_per_m2": 3.74, "asymmetry": 0.28}, "C2": {"Vzz_1e21_V_per_m2": 3.85, "asymmetry": 0.3}, "O1": {"Vzz_1e21_V_per_m2": -13.9, "asymmetry": 0.84, "Vzz_axis": "at 90° to the line to its nearest atom, an H", "isotope": "17O", "quadrupole_coupling_size_MHz": 8.59, "highest_NQR_line_MHz": 2.33}, "O2": {"Vzz_1e21_V_per_m2": -12.3, "asymmetry": 0.57, "Vzz_axis": "at 89° to its shortest bond (to C)", "isotope": "17O", "quadrupole_coupling_size_MHz": 7.64, "highest_NQR_line_MHz": 2.17}, "O3": {"Vzz_1e21_V_per_m2": -13.0, "asymmetry": 0.85, "Vzz_axis": "at 90° to the line to its nearest atom, an H", "isotope": "17O", "quadrupole_coupling_size_MHz": 8.05, "highest_NQR_line_MHz": 2.18}, "O4": {"Vzz_1e21_V_per_m2": -12.6, "asymmetry": 0.58, "Vzz_axis": "at 89° to its shortest bond (to C)", "isotope": "17O", "quadrupole_coupling_size_MHz": 7.83, "highest_NQR_line_MHz": 2.22}, "O5": {"Vzz_1e21_V_per_m2": -13.0, "asymmetry": 0.87, "Vzz_axis": "at 90° to the line to its nearest atom, an H", "isotope": "17O", "quadrupole_coupling_size_MHz": 8.02, "highest_NQR_line_MHz": 2.17}, "O6": {"Vzz_1e21_V_per_m2": -13.5, "asymmetry": 0.36, "Vzz_axis": "at 90° to its shortest bond (to C)", "isotope": "17O", "quadrupole_coupling_size_MHz": 8.33, "highest_NQR_line_MHz": 2.44}, "O7": {"Vzz_1e21_V_per_m2": -12.8, "asymmetry": 0.85, "Vzz_axis": "at 90° to the line to its nearest atom, an H", "isotope": "17O", "quadrupole_coupling_size_MHz": 7.92, "highest_NQR_line_MHz": 2.15}, "O8": {"Vzz_1e21_V_per_m2": -12.6, "asymmetry": 0.38, "Vzz_axis": "at 89° to its shortest bond (to C)", "isotope": "17O", "quadrupole_coupling_size_MHz": 7.8, "highest_NQR_line_MHz": 2.28}}}, "ground_state": {"method": "r²SCAN+rVV10", "program": "dft", "energy_above_hull_meV_per_atom": 24, "magnetic_order": "none"}, "notes_on_the_results": {"notes": ["By Löwdin's projections, O1's p orbital along the axis of Vzz holds 1.91 electrons, and the two across it 1.56 each on average; O3's p orbital along the axis of Vzz holds 1.90 electrons, and the two across it 1.56 each on average; O6's p orbital along the axis of Vzz holds 1.81 electrons, and the two across it 1.49 each on average. These counts move charge from anions to cations, so they compare only between sites with like neighbours, and to about 0.03 electron. In our tests such counts followed large changes of a gradient, but not always those of about 10%.", "Where the asymmetry is near 1, Vzz's sign and axis say little."]}, "run_times": {"this_property": ["r²SCAN+rVV10 single point with electric field gradients (70 atoms, 64 k-points): 25 s on 16 vCPUs (AMD EPYC).", "r²SCAN+rVV10 single point (70 atoms, 64 k-points): 59 s on 16 vCPUs (AMD EPYC).", "Together these used 22 vCPU-minutes."]}}